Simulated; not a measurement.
{"formula": "DyMgSn", "space_group": "I4/mmm", "property": "electron–phonon coupling and superconductivity", "method": {"name": "Harmonic phonons and their coupling to the electrons by linear response in r²SCAN, without spin–orbit coupling, and then the isotropic Eliashberg equations, with an assumed μ* of 0.13, the conventional value (arXiv:cond-mat/9604124), which we take at the phonons' root mean square energy", "program": "our DFT code", "known_error": "In our tests on 39 superconductors it gave 0.3 to 5.5 times the measured transition temperature, and typically 1.3 times, on 20 its λ was typically 1.5 times the value inferred from experiment, and a few metals that hardly superconduct, or don't, got transitions of up to 12 K, but no crystal in those tests has 4f moments."}, "notes": ["The mesh of phonons stands for a supercell 12 Å wide. The electrons' smearing of 0.4 eV, with which the phonons were calculated, can hide a weak charge-density wave. For the sums over the Fermi surface, the phonons and their coupling were interpolated onto a much denser mesh.", "The 4f moments of Dy, which would break the pairs and could remove any transition, are left out.", "A transition temperature of zero means that none was found down to 0.1 K.", "The remaining notes are on the crystal's structure and ground state.", "Dy is calculated as trivalent, with its 4f electrons held in the core, so their moment and levels are left out. Its PAW file is pslibrary's, regenerated with an added f projector that was set by agreement with VASP.", "The ground state's values with spin–orbit coupling are our DFT code's without it, plus the changes that VASP finds in r²SCAN, since our DFT code can't add it with our PAW files that hold 4f electrons in the core."], "caution": "Some of these results are doubtful; see the notes after them.", "structure": {"cell": {"a": 4.382, "c": 15.848}, "sites": [["Dy", "4e", 0, 0, 0.1662], ["Mg", "4c", 0, 0.5, 0], ["Sn", "4e", 0, 0, 0.3637]], "relaxed_in": "r²SCAN", "starting_structure": "a calculated one from the Materials Project"}, "values": {"electron_phonon_coupling_lambda": 0.21, "lambda_by_the_element_that_moves": {"Dy": 0.08, "Mg": 0.04, "Sn": 0.09}, "three_lowest_branches_share_of_lambda_percent": 19, "most_strongly_coupled_share_of_the_zone_that_gives_half_of_lambda_percent": 35, "superconducting_temperature_without_4f_moments_K": 0.0, "superconducting_temperature_at_other_mu_star_without_4f_moments_K": {"0.10": 0, "0.16": 0}, "superconducting_temperature_anisotropic_without_4f_moments_K": 0.0, "sommerfeld_coefficient_with_phonon_enhancement_mJ_per_K2_per_mol_of_formula_units": 3.0, "states_of_both_spins_at_fermi_level_per_eV_per_atom": 0.35, "plasma_energy_eV": 3.2, "root_mean_square_fermi_speed_1e6_m_per_s": 0.53, "coupling_weighted_logarithmic_mean_phonon_energy_meV": 14, "coupling_weighted_root_mean_square_phonon_energy_meV": 16, "lambda_times_mean_square_phonon_energy_meV2": 56, "phonon_energy_below_which_half_of_lambda_lies_meV": 15, "highest_phonon_energy_meV": 36}, "ground_state": {"method": "r²SCAN", "program": "our DFT code", "energy_above_hull_meV_per_atom": 0, "magnetic_order_without_4f_moments": "none"}, "notes_on_the_results": {"notes": ["The density of states is averaged over much less than 0.1 eV, and a mean over that range differs from it.", "With an eighth of the points on the mesh for the Fermi surface, λ comes out 13% lower. That is usually mostly the coarser mesh's own error, and no error bar. The full mesh's density of states is within 3% of the converged one. The phonons' own mesh wasn't refined. The phonons were calculated directly at none of the wavevectors that would double the primitive cell, so an instability there could be missed.", "The remaining notes are on the crystal's structure and ground state.", "Learned potentials relaxed some other structures of this formula and put them higher, and DFT didn't calculate them, so one may still be lower."]}, "run_times": {"this_property": ["Our DFT code, r²SCAN single point, 2 runs (6 atoms): 5 s (64 k-points) and 13 s (576 k-points) on 4 vCPUs (Intel Xeon).", "Our DFT code, r²SCAN relaxation (6 atoms, 243 k-points, 2 steps): 6 s on 4 vCPUs (AMD EPYC 9R45).", "Our DFT code, r²SCAN DFPT electron–phonon coupling with its ground state, Boltzmann resistivity and Eliashberg equations (6 atoms, 243 k-points, 9-point q-mesh, 4,608-point fine k- and q-mesh): 21 min on 16 vCPUs (AMD EPYC).", "Together these used 5.6 vCPU-hours."]}}